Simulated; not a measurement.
{"formula": "Rb2Au2ZrSe4", "space_group": "C222", "property": "spin–orbit splittings at the band edges", "method": {"name": "r²SCAN with spin–orbit coupling", "program": "dft", "known_error": "In our tests on 11 semiconductors with no atom heavier than tellurium, r²SCAN's split-off energies were typically 5% under the measured ones (in Carrier and Wei, arXiv:cond-mat/0403409), while its gaps are usually too narrow, and its spin splittings have had only one test against measurement (Sakano et al., arXiv:1205.3005)."}, "notes": ["The bands, and so the gap, were made self-consistent with spin–orbit coupling, with no atom moved.", "Coordinates of k are in the reciprocal axes of the conventional cell.", "The remaining notes are on the crystal's structure and ground state.", "The gap in r²SCAN+rVV10 is typically 20 to 30% too narrow, by our tests."], "values": {"r²SCAN_gap_without_the_coupling_eV": 1.3, "r²SCAN_gap_with_the_coupling_eV": 1.28, "valence_top_at": "near k = (0.47, 0.08, 0.49)", "conduction_bottom_at": "Γ", "valence_spin_splitting_meV": 20, "valence_spin_splitting_coefficient_α_eV_Å": 0.37, "conduction_spin_splitting_meV": 0, "conduction_spin_splitting_coefficient_α_eV_Å": "under 0.05"}, "structure": {"cell": {"a": 6.111, "b": 13.779, "c": 6.105}, "sites": [["Rb", "4k", 0.25, 0.25, 0.2643], ["Au", "2a", 0, 0, 0], ["Au", "2c", 0.5, 0, 0.5], ["Zr", "2b", 0, 0.5, 0], ["Se", "8l", 0.2394, 0.3895, 0.7617]], "relaxed_in": "r²SCAN+rVV10", "starting_structure": "a calculated one from the Open Quantum Materials Database"}, "ground_state": {"method": "r²SCAN+rVV10", "program": "dft", "energy_above_hull_meV_per_atom": 46, "magnetic_order": "none"}, "notes_on_the_results": {"notes": ["Without the coupling, neither edge is a threefold level that lies clear of the other bands, so no split-off energy is given.", "Spins at the valence edge: the band's two branches lie 20 meV apart. The edge lies 0.193 Å⁻¹ from the zone-boundary point k = (0.5, 0.5, 0.5), where time reversal makes them meet, and 6.9 meV higher than the band there. Near that point they part by 2αk, with a linear coefficient α of 0.37 eV Å roughly across [0 1 0] and next to nothing along it. The edge's offset is partly in a direction with less splitting, and parts the levels only as 0.027 Å⁻¹ would at the largest α. The spins turn the opposite way to k as k goes round the point, in Dresselhaus's pattern. Their component along any one axis makes up at most 50% of their squared length, with each direction of k weighted by its splitting squared. Rashba's pattern makes up 1% of the spins' squared length, with the same weights.", "Spins at the conduction edge: the band's two branches lie within 1 meV of each other. Near Γ they have no splitting that is linear in k, or one with a coefficient under 0.05 eV Å. The fit gives about 0.029, which is too small to be resolved here."]}, "run_times": {"this_property": ["r²SCAN single point, 2 runs (9 atoms): 14 s (36 k-points) and 38 s (144 k-points) on 4 vCPUs (Intel Xeon).", "r²SCAN single point with band energies, 2 runs (9 atoms, 36 k-points): 20 s (bands at 20 k-points) and 32 s (bands at 63 k-points) on 4 vCPUs (Intel Xeon).", "r²SCAN+SOC single point with band energies (9 atoms, 36 k-points, with a search for the band edges over many further k-points): 42 s on 16 vCPUs (Intel Xeon).", "Together these used 18 vCPU-minutes."]}}